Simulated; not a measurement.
{"formula": "BaPd2Zn9", "space_group": "I4_1/amd", "property": "Bader charges", "method": {"name": "r²SCAN, with Bader's analysis of the density", "program": "our DFT code", "known_error": "In our tests on over 100 crystals, our DFT code's and VASP's mean charges of an element differed by 0.01 e in the median, and by about 0.3 e at most, in perchlorates, where our DFT code's match a calculation with all the electrons."}, "notes": ["Sites are numbered by element in the order of the structure's list, and are given only where an element's atoms differ by 0.05 e or more.", "A Bader charge is not an oxidation state: in a salt it's usually smaller, and in an alloy it also counts how the atoms share the space.", "Our own script averages the atoms' charges, and gives any maximum of the density on a bond between two like atoms of a non-metal or metalloid to those atoms.", "Electrons between the atoms, as in an electride, count as an atom's unless the density has a maximum there."], "values": {"mean_charges_e": {"Ba": 1.19, "Pd": -0.82, "Zn": 0.05}, "charges_of_unlike_sites_e": {"Zn1": 0.23, "Zn2": 0.03}, "mean_basin_volumes_Å3": {"Ba": 24.7, "Pd": 19.5, "Zn": 15.3}}, "structure": {"origin_choice": 2, "cell": {"a": 10.729, "c": 7.002}, "sites": [["Ba", "4a", 0, 0.75, 0.125], ["Pd", "8d", 0, 0, 0.5], ["Zn", "4b", 0, 0.25, 0.375], ["Zn", "32i", 0.1249, 0.0412, 0.1895]], "relaxed_in": "r²SCAN", "starting_structure": "a calculated one from the Alexandria database"}, "ground_state": {"method": "r²SCAN", "program": "our DFT code", "energy_above_hull_meV_per_atom": 16, "magnetic_order": "none"}, "run_times": {"this_property": ["Our DFT code, r²SCAN single point with Bader charges (24 atoms, 256 k-points): 38 s on 16 vCPUs (Intel Xeon)."]}}